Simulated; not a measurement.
{"formula": "Zr2MnOs3", "space_group": "R-3m", "property": "Bader charges", "method": {"name": "r²SCAN, with Bader's analysis of the density", "program": "our DFT code", "known_error": "In our tests on over 100 crystals, our DFT code's and VASP's mean charges of an element differed by 0.01 e in the median, and by about 0.3 e at most, in perchlorates, where our DFT code's match a calculation with all the electrons."}, "notes": ["A Bader charge is not an oxidation state: in a salt it's usually smaller, and in an alloy it also counts how the atoms share the space.", "Our own script averages the atoms' charges, and gives any maximum of the density on a bond between two like atoms of a non-metal or metalloid to those atoms.", "Electrons between the atoms, as in an electride, count as an atom's unless the density has a maximum there.", "The values leave out spin–orbit coupling.", "The remaining notes are on the crystal's structure and ground state.", "r²SCAN can give a metal moments that are too large, or that the real one lacks, and can choose the wrong order."], "values": {"mean_charges_e": {"Zr": 1.63, "Mn": 0.37, "Os": -1.21}, "mean_basin_volumes_Å3": {"Zr": 13.4, "Mn": 11.6, "Os": 20.1}}, "structure": {"cell": {"a": 5.262, "c": 12.374}, "sites": [["Zr", "6c", 0, 0, 0.3754], ["Mn", "3a", 0, 0, 0], ["Os", "9d", 0.5, 0, 0.5]], "relaxed_in": "r²SCAN", "starting_structure": "a calculated one, made by putting other elements into a structure from the Materials Project or the Crystallography Open Database and relaxing it with the learned potential PET-OMat"}, "ground_state": {"method": "r²SCAN", "program": "our DFT code", "energy_above_hull_meV_per_atom": 24, "magnetic_order": "ferromagnetic"}, "run_times": {"this_property": ["Our DFT code, r²SCAN single point with Bader charges (6 atoms, 1,024 k-points, spin-polarised): 22 s on 4 vCPUs (AMD EPYC)."]}}